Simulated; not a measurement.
{"material": "amorphous SiO₂/largely crystalline HfO₂ with an oxide layer of 50% Tm and 50% Zr", "family": "dipole layers between amorphous silica and largely crystalline hafnia", "design": {"dopant": "Tm", "codopant": "Zr", "share": 50}, "added_cations_1e14_per_cm2": {"Tm": 3.63, "Zr": 3.63}, "method": "Learned potentials made this structure. NEP89 quenched the two films, and PET-MAD relaxed them, and then, with every mass set to 25 u, melted the middle of the stack at 5000 K, held it at 3200 K for 4.5 ps, cooled it to 1400 K in 9 ps and then to 100 K, and relaxed it. r²SCAN in our DFT code at 500 eV (PAW, Γ point, dipole correction) then relaxed it for up to 12 steps, towards 0.12 eV/Å. Atoms tagged 0 stayed where the potentials put them, and those tagged 2 moved as one body. The undoped stacks' and crystalline oxides' values were calculated beforehand in our DFT code, with the same PAW files. A threshold shift is the vacuum step of a blank, which is the same stack with a layer of HfO₂, less this stack's. The learned potential is poor for open 4f shells, so it melted Lu in place of Tm, and only the DFT relaxation tells the two apart. There Tm is trivalent, with its 4f electrons held in the core, so their levels are left out of the gap.", "check_against_measurements": "This method missed its check: for six elements, differences between mean shifts were 0.32 V off, where 0.25 was allowed and predicting no change gives 0.44. That supports a large change's direction, and not its size. The other quantities are unchecked. No measured shift was compared for Tm. No measured shift was compared for Zr.", "limits": "There is no silicon channel, gate metal or fixed charge, and the layer was put at the interface by hand. The potentials have no explicit long-range electrostatics. PET-MAD's energies favour large dipoles more than r²SCAN's do, so it probably exaggerates differences between layers. The slab's free faces can set its gap. The melt's height is fixed by an assumed volume for each oxide, which the added thickness mostly repeats.", "note": "This is one small glass. Its step scatters from glass to glass by 0.6 to 1.2 V, depending on the layer, so only the mean of many is a prediction. A state's shares are as our DFT code divides it among the atoms, and another division would give other shares.", "caution": "Some of these results are doubtful; see the notes after them.", "zero_of_the_shifts": "The blank only adds HfO₂ to HfO₂, which should shift nothing, yet its vacuum step lies 0.26 ± 0.05 V from that of the stack with no layer, for an unknown cause. So the zero of these shifts is unsure by about that much, and those from the blank were mostly more negative than the measured ones. This layer's mean shift is negative from the blank and positive from the stack with no layer, so the calculation doesn't show which way it moves a threshold.", "threshold_shift_of_all_cells_V": {"mean": -0.135, "standard_error": 0.071, "cells": 128, "mean_from_the_stack_with_no_layer": 0.13}, "r2SCAN": {"vacuum_step_hafnia_less_silica_eV": -2.436, "slab_gap_eV": 3.076, "highest_filled_state_shares": {"O": 0.96, "Si": 0.03, "Hf": 0.0, "Tm": 0.01, "Zr": 0.0}, "lowest_empty_state_shares": {"O": 0.41, "Si": 0.0, "Hf": 0.59, "Tm": 0.0, "Zr": 0.01}, "threshold_shift_V": 1.662, "largest_force_left_eV_per_angstrom": 0.066, "dopants": {"Tm": {"effective_coordination_number": 4.47, "oxygen_bond_angstrom": 2.145, "share_of_its_oxygens_on_Si": 0.79, "share_of_its_oxygens_on_Hf": 0.21}, "Zr": {"effective_coordination_number": 5.17, "oxygen_bond_angstrom": 2.074, "share_of_its_oxygens_on_Si": 0.31, "share_of_its_oxygens_on_Hf": 0.5}}, "Si_O_Si_bridges": 40, "oxygens_on_one_Si": 16, "O_O_bonds": 0}, "structure_from_the_learned_potentials": {"cell_angstrom": [10.5, 10.5, 29.0], "elements": "O O O O O O Si O O O O Si O Si O O O O O O Si Si O O O Si O O Si Si O O Si O O O Si Si O O O Si O Si O Si O O O O O Si Si Si O O Si Si O Si O Si O Si O O O Si O O O Si O O O Hf O O O Hf Hf Hf O O O Hf Hf O O O O O O O O O O O Hf O O Hf O Hf O Hf O O Hf Hf O O Hf O O Hf Hf Hf O O O O O Hf Hf Hf O O O O O O Hf O O O Hf Hf O O Hf Hf O O O Tm O O Zr Zr O O Tm Tm O O O O O O Zr O O Tm O Zr", "tags": "1000110101101101010001000110101111010011010010111001100011011011001000101211222212112122121222211111122121122121211221122221211112122112111222121111111111111111111111", "positions_angstrom": [[8.012, 4.884, 16.475], [0.661, 9.747, 8.034], [6.392, 0.08, 5.769], [7.056, 6.276, 7.659], [9.305, 0.628, 11.333], [6.682, 4.397, 9.626], [3.548, 4.322, 8.281], [10.436, 9.471, 12.823], [1.014, 5.761, 5.411], [2.394, 8.084, 9.078], [5.996, 9.444, 18.255], [2.032, 4.522, 5.71], [7.616, 5.351, 11.947], [6.538, 9.417, 9.811], [0.21, 8.219, 5.916], [8.73, 2.007, 9.263], [8.786, 9.761, 6.759], [3.641, 5.582, 9.314], [6.623, 9.384, 8.183], [3.448, 2.837, 8.928], [7.683, 5.137, 8.59], [4.379, 8.567, 11.636], [4.848, 4.446, 7.311], [6.923, 8.059, 5.833], [3.56, 4.6, 5.058], [10.351, 6.48, 9.414], [5.425, 3.888, 11.941], [0.083, 6.417, 7.822], [1.835, 9.628, 9.139], [8.781, 2.547, 7.783], [10.139, 7.735, 10.344], [0.124, 3.422, 17.222], [2.621, 6.703, 9.928], [3.234, 7.279, 11.351], [0.452, 0.403, 5.656], [1.176, 1.312, 12.416], [10.4, 6.648, 6.212], [6.131, 1.59, 6.336], [0.019, 8.649, 15.501], [9.559, 7.173, 13.685], [1.228, 3.154, 5.261], [0.204, 4.012, 15.685], [7.602, 1.926, 6.896], [0.953, 1.858, 6.222], [1.241, 5.831, 10.042], [5.069, 4.354, 5.705], [8.882, 5.722, 9.599], [7.459, 8.45, 10.638], [7.645, 2.694, 11.482], [2.431, 1.623, 6.831], [10.278, 2.245, 7.276], [0.294, 0.161, 11.752], [8.11, 1.414, 10.621], [3.51, 1.493, 8.024], [5.62, 2.829, 5.384], [5.017, 1.381, 7.49], [0.204, 8.314, 13.889], [6.899, 4.134, 11.252], [8.871, 6.285, 5.726], [5.266, 3.853, 13.555], [1.177, 10.051, 10.535], [7.275, 6.494, 6.067], [4.898, 2.258, 13.95], [7.872, 3.756, 15.32], [2.263, 4.556, 7.322], [8.531, 4.134, 7.651], [6.843, 0.467, 10.28], [10.399, 9.663, 6.588], [6.222, 5.468, 5.312], [3.064, 0.186, 8.833], [6.68, 4.184, 14.309], [7.186, 9.444, 6.648], [5.382, 6.876, 18.201], [4.039, 10.235, 23.93], [7.535, 9.208, 20.255], [9.298, 7.915, 19.785], [9.276, 2.589, 21.928], [7.536, 7.795, 23.884], [7.541, 10.238, 23.932], [5.787, 3.836, 23.512], [5.921, 2.929, 19.759], [7.538, 1.178, 22.407], [9.243, 1.326, 18.428], [7.544, 1.525, 20.34], [4.037, 2.542, 23.879], [0.411, 0.034, 18.555], [4.042, 6.423, 22.406], [9.289, 0.059, 22.118], [2.286, 1.198, 18.49], [4.036, 4.986, 23.938], [3.896, 9.227, 19.775], [2.282, 2.582, 21.927], [0.542, 4.982, 23.942], [9.284, 7.836, 21.927], [5.791, 0.06, 22.115], [7.787, 3.986, 19.449], [6.066, 1.44, 18.315], [9.357, 6.425, 18.212], [2.316, 2.751, 19.839], [0.504, 3.951, 19.827], [2.509, 3.97, 18.147], [5.791, 9.088, 23.504], [5.784, 2.586, 21.924], [3.974, 5.343, 18.744], [7.537, 4.987, 23.942], [9.352, 2.748, 19.837], [0.842, 0.418, 16.58], [0.532, 2.54, 23.883], [9.286, 3.837, 23.517], [5.696, 8.114, 19.864], [5.79, 5.307, 22.122], [0.474, 9.175, 20.133], [7.538, 6.426, 22.412], [4.019, 6.704, 20.309], [2.73, 0.455, 14.946], [2.292, 9.084, 23.505], [0.542, 6.42, 22.41], [7.645, 0.09, 18.834], [0.412, 5.598, 16.106], [2.298, 7.832, 21.92], [7.531, 2.544, 23.885], [4.046, 7.793, 23.878], [9.29, 5.31, 22.13], [2.153, 8.009, 19.728], [4.038, 1.174, 22.405], [0.677, 5.279, 18.277], [4.084, 3.962, 20.179], [7.406, 6.703, 20.037], [0.554, 1.433, 20.279], [0.547, 7.791, 23.876], [4.09, 4.803, 14.018], [2.29, 5.304, 22.12], [9.289, 9.089, 23.51], [2.313, 6.485, 18.309], [0.522, 6.634, 20.185], [0.54, 10.231, 23.935], [7.226, 5.712, 18.143], [4.266, 0.356, 18.506], [4.149, 1.502, 20.234], [2.287, 0.056, 22.116], [0.538, 1.172, 22.409], [2.288, 3.836, 23.512], [3.832, 9.672, 16.978], [5.791, 7.835, 21.92], [7.428, 2.3, 15.864], [3.11, 1.122, 13.004], [9.399, 3.768, 14.733], [4.113, 1.872, 16.838], [2.144, 9.152, 15.905], [2.111, 1.919, 16.378], [9.169, 9.293, 18.257], [5.175, 7.807, 12.812], [3.572, 6.759, 13.647], [8.587, 7.145, 11.65], [3.67, 9.879, 12.223], [7.231, 7.332, 16.604], [1.506, 3.296, 15.047], [5.668, 4.334, 18.189], [5.019, 8.962, 10.21], [6.138, 10.053, 15.467], [5.674, 1.42, 15.669], [1.798, 7.979, 13.981], [3.852, 7.652, 15.561], [9.213, 6.972, 15.921], [1.582, 8.894, 17.928], [5.49, 8.406, 16.42]]}, "structure_after_r2SCAN": {"cell_angstrom": [10.5, 10.5, 29.0], "elements": "O O O O O O Si O O O O Si O Si O O O O O O Si Si O O O Si O O Si Si O O Si O O O Si Si O O O Si O Si O Si O O O O O Si Si Si O O Si Si O Si O Si O Si O O O Si O O O Si O O O Hf O O O Hf Hf Hf O O O Hf Hf O O O O O O O O O O O Hf O O Hf O Hf O Hf O O Hf Hf O O Hf O O Hf Hf Hf O O O O O Hf Hf Hf O O O O O O Hf O O O Hf Hf O O Hf Hf O O O Tm O O Zr Zr O O Tm Tm O O O O O O Zr O O Tm O Zr", "tags": "1000110101101101010001000110101111010011010010111001100011011011001000101211222212112122121222211111122121122121211221122221211112122112111222121111111111111111111111", "positions_angstrom": [[7.869, 4.822, 16.482], [0.661, 9.747, 8.034], [6.392, 0.08, 5.769], [7.056, 6.276, 7.659], [9.22, 0.56, 11.316], [6.668, 4.392, 9.616], [3.548, 4.322, 8.281], [10.331, 9.351, 12.78], [1.014, 5.761, 5.411], [2.388, 8.089, 9.094], [5.861, 9.344, 18.311], [2.032, 4.522, 5.71], [7.546, 5.322, 11.96], [6.504, 9.414, 9.8], [0.21, 8.219, 5.916], [8.713, 1.998, 9.265], [8.786, 9.761, 6.759], [3.643, 5.586, 9.31], [6.623, 9.384, 8.183], [3.448, 2.837, 8.928], [7.683, 5.137, 8.59], [4.345, 8.53, 11.642], [4.848, 4.446, 7.311], [6.923, 8.059, 5.833], [3.56, 4.6, 5.058], [10.351, 6.465, 9.41], [5.367, 3.846, 11.922], [0.083, 6.417, 7.822], [1.827, 9.634, 9.14], [8.781, 2.547, 7.783], [10.148, 7.72, 10.345], [-0.024, 3.321, 17.276], [2.606, 6.693, 9.915], [3.207, 7.244, 11.355], [0.452, 0.403, 5.656], [1.034, 1.219, 12.485], [10.4, 6.648, 6.212], [6.131, 1.59, 6.336], [-0.101, 8.606, 15.501], [9.476, 7.079, 13.723], [1.228, 3.154, 5.261], [0.074, 3.912, 15.741], [7.602, 1.926, 6.896], [0.953, 1.858, 6.222], [1.237, 5.807, 10.03], [5.069, 4.354, 5.705], [8.875, 5.719, 9.614], [7.449, 8.443, 10.598], [7.598, 2.671, 11.477], [2.431, 1.623, 6.831], [10.278, 2.245, 7.276], [0.198, 0.081, 11.741], [8.057, 1.395, 10.6], [3.51, 1.493, 8.024], [5.62, 2.829, 5.384], [5.017, 1.381, 7.49], [0.1, 8.243, 13.897], [6.851, 4.106, 11.237], [8.871, 6.285, 5.726], [5.196, 3.781, 13.531], [1.143, 10.053, 10.532], [7.275, 6.494, 6.067], [4.805, 2.197, 13.943], [7.756, 3.666, 15.35], [2.263, 4.556, 7.322], [8.531, 4.134, 7.651], [6.771, 0.465, 10.279], [10.399, 9.663, 6.588], [6.222, 5.468, 5.312], [3.064, 0.186, 8.833], [6.611, 4.077, 14.291], [7.186, 9.444, 6.648], [5.248, 6.773, 18.227], [3.909, 10.146, 23.964], [7.411, 9.114, 20.294], [9.171, 7.819, 19.817], [9.145, 2.499, 21.962], [7.405, 7.706, 23.918], [7.411, 10.148, 23.967], [5.656, 3.747, 23.546], [5.8, 2.828, 19.787], [7.408, 1.088, 22.442], [9.115, 1.215, 18.465], [7.422, 1.425, 20.377], [3.906, 2.453, 23.914], [0.281, -0.076, 18.571], [3.911, 6.333, 22.441], [9.158, -0.031, 22.153], [2.16, 1.099, 18.527], [3.905, 4.896, 23.972], [3.763, 9.119, 19.81], [2.151, 2.493, 21.961], [0.411, 4.892, 23.976], [9.153, 7.747, 21.961], [5.66, -0.03, 22.149], [7.668, 3.886, 19.48], [5.935, 1.341, 18.365], [9.225, 6.33, 18.253], [2.18, 2.65, 19.864], [0.373, 3.851, 19.858], [2.38, 3.85, 18.171], [5.66, 8.998, 23.539], [5.654, 2.496, 21.958], [3.845, 5.231, 18.772], [7.406, 4.897, 23.976], [9.227, 2.643, 19.86], [0.738, 0.327, 16.618], [0.401, 2.45, 23.917], [9.155, 3.747, 23.551], [5.56, 8.005, 19.892], [5.66, 5.217, 22.157], [0.35, 9.081, 20.17], [7.408, 6.336, 22.446], [3.9, 6.594, 20.345], [2.632, 0.375, 14.97], [2.162, 8.995, 23.539], [0.412, 6.33, 22.444], [7.515, -0.016, 18.868], [0.272, 5.498, 16.161], [2.167, 7.742, 21.954], [7.4, 2.454, 23.919], [3.915, 7.703, 23.912], [9.159, 5.22, 22.164], [2.023, 7.915, 19.749], [3.908, 1.084, 22.439], [0.537, 5.186, 18.315], [3.95, 3.858, 20.211], [7.272, 6.603, 20.072], [0.423, 1.333, 20.31], [0.416, 7.701, 23.911], [4.037, 4.738, 14.032], [2.159, 5.215, 22.154], [9.159, 8.999, 23.544], [2.179, 6.37, 18.363], [0.385, 6.538, 20.227], [0.409, 10.142, 23.97], [7.099, 5.616, 18.167], [4.139, 0.254, 18.54], [4.018, 1.399, 20.271], [2.156, -0.033, 22.15], [0.407, 1.082, 22.444], [2.157, 3.746, 23.547], [3.692, 9.559, 17.027], [5.66, 7.745, 21.954], [7.293, 2.238, 15.947], [2.997, 1.064, 12.996], [9.285, 3.653, 14.779], [4.003, 1.754, 16.864], [2.034, 9.083, 15.909], [2.006, 1.832, 16.42], [9.044, 9.178, 18.289], [5.121, 7.784, 12.843], [3.495, 6.705, 13.625], [8.556, 7.109, 11.615], [3.579, 9.814, 12.22], [7.11, 7.265, 16.654], [1.394, 3.219, 15.115], [5.55, 4.23, 18.235], [4.997, 8.935, 10.228], [6.023, 9.985, 15.546], [5.56, 1.353, 15.667], [1.694, 7.919, 14.013], [3.746, 7.576, 15.566], [9.086, 6.919, 15.948], [1.447, 8.779, 17.958], [5.362, 8.327, 16.453]]}, "notes_on_the_results": {"known_limit": "Where our DFT code holds a lanthanide's 4f shell in the core, it uses pslibrary's PAW files with an added f projector. That projector was set by agreement with VASP, so a repeat in VASP isn't wholly independent. "}, "run_times": ["melt and quench of 2 cells with the learned potential PET-MAD, 64 runs (166 atoms): 2,627 to 6,850 s each on 4 vCPUs (AMD EPYC, Intel Xeon).", "r²SCAN relaxation in our DFT code, 128 runs (166 atoms): 137 to 1,995 s each on 16 vCPUs (AMD EPYC, Intel Xeon).", "HSE06 single point in our DFT code, 4 runs (166 atoms): 693 to 1,357 s each on 16 vCPUs (AMD EPYC, Intel Xeon)."]}